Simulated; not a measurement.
{"formula": "KAg5S3", "space_group": "P-62c", "property": "self-trapping of a carrier as a small polaron", "of": {"carrier": "electron"}, "method": {"name": "r²SCAN supercell at one k-point, searched from several distortions in PBEsol, with the carrier's self-interaction avoided by taking its energy from an orbital of the distorted, neutral cell and its forces from a run with a twentieth of it", "program": "VASP 6.6.1, with our DFT code for the permittivities", "known_error": "In 34 cases in oxides and halides, of which only three were free holes, it agreed with measurement on whether a carrier traps itself."}, "notes": ["A starting distortion around a single atom was calculated for Ag, and for no other element. A lower state may have been missed, since the starting structures covered three of the four sites of Ag.", "Only a few of the crystal's bonds and sites were distorted, so a trap elsewhere isn't ruled out.", "The remaining notes are on the crystal's structure and ground state.", "r²SCAN puts Cu's and Ag's filled d levels too high, so such a compound's gap is typically 0.6 to 1.1 eV too narrow, and can close."], "structure": {"cell": {"a": 13.358, "c": 7.929}, "sites": [["K", "2a", 0, 0, 0], ["K", "4f", "1/3", "2/3", 0.0006], ["Ag", "6g", 0.475, 0, 0], ["Ag", "6h", 0.3085, 0.0036, 0.25], ["Ag", "6h", 0.3574, 0.3579, 0.25], ["Ag", "12i", 0.1541, 0.8208, 0.0004], ["S", "6h", 0.0895, 0.8728, 0.25], ["S", "6h", 0.1167, 0.5397, 0.25], ["S", "6h", 0.449, 0.2239, 0.25]], "relaxed_in": "r²SCAN", "starting_structure": "a measured one from the Crystallography Open Database"}, "values": {"trapping_energy_eV": 0.0}, "ground_state": {"method": "r²SCAN", "program": "our DFT code", "energy_above_hull_meV_per_atom": 0, "magnetic_order": "none"}, "notes_on_the_results": {"notes": ["The supercell has 108 atoms, and its images lie 13.4 Å apart. In that cell, at one mean-value k-point, away from Γ, VASP relaxed four starting distortions with PBEsol, in which none bound the electron, and then the likeliest of them with r²SCAN. In r²SCAN, at that k-point, the undistorted cell's lowest empty orbital is 82% on Ag and 18% on S, counting only what lies within spheres about the atoms, which would miss much of it if it is s-like.", "No self-trapped electron was found. From the likeliest starting structure it spread too far to count as localised in both functionals, even when the forces that it exerts on the atoms were artificially increased. So the trapping energy is given as 0. A large polaron, wider than the cell, isn't ruled out."]}, "run_times": {"this_property": ["Our DFT code, r²SCAN single point (54 atoms, 12 k-points): 67 s on 4 vCPUs (Intel Xeon).", "Our DFT code, r²SCAN DFPT Γ-point phonons, permittivity and Born charges with their ground state (54 atoms, 36 k-points, 96-point k-mesh for the density and further k-points of its own for the field's response): 31 min on 16 vCPUs (Intel Xeon)."]}}